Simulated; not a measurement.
{"formula": "RhPdZn4", "space_group": "C2/m", "property": "plasma frequency and Fermi velocity", "method": {"name": "r²SCAN", "program": "The DFT code and BoltzTraP2 26.3.1", "known_error": "In our tests on 28 metals, its plasma frequencies missed the measured ones by 13% in the median and were mostly too high, most of all in the magnets Fe and FeSn, at 1.7 and 2.6 times the measured."}, "notes": ["BoltzTraP2 interpolated the bands from 5351 irreducible k-points. The sums over the Fermi surface are at 300 K, without spin–orbit coupling. The plasma frequency is Drude's, unscreened. All electrons are taken to have one mean free path λ, which isn't calculated. Correlations that make electrons heavier are left out."], "structure": {"cell": {"a": 8.555, "b": 3.594, "c": 5.683, "beta": 109.39}, "sites": [["Rh", "2a", 0, 0, 0], ["Pd", "2c", 0, 0, 0.5], ["Zn", "4i", 0.3357, 0, 0.163], ["Zn", "4i", 0.3368, 0, 0.6733]], "relaxed_in": "r²SCAN", "starting_structure": "a calculated one from the Alexandria database"}, "values": {"plasma_frequency_eV": 6.66, "rms_fermi_velocity_1e5_m_per_s": 8.89, "resistivity_times_mean_free_path_1e-16_ohm_m2": 10.2, "lowest_plasma_frequency_eV": 4.85, "highest_plasma_frequency_eV": 7.71, "resistivity_times_mean_free_path_along_best_axis_1e-16_ohm_m2": 8.09, "resistivity_times_mean_free_path_along_worst_axis_1e-16_ohm_m2": 18.2}, "ground_state": {"method": "r²SCAN", "program": "dft", "energy_above_hull_meV_per_atom": 64, "magnetic_order": "none"}, "notes_on_the_results": {"notes": ["The plasma frequency is 7.71 eV at 6° from the normal to the bc plane, 7.06 along b and 4.85 at 6° from c, with a root mean square of 6.66. On their own k-mesh, these sums have 0.29 states per eV and atom at the Fermi level.", "The resistivity times λ is 8.09 × 10⁻¹⁶ Ω m² at 6° from the normal to the bc plane, 8.76 along b and 18.2 at 6° from c, with a harmonic mean of 10.2."]}, "run_times": {"this_property": ["r²SCAN single point with band energies (6 atoms, 576 k-points, bands at 262 k-points): 20 s on 4 vCPUs (AMD EPYC).", "r²SCAN single point with band energies, 8 runs (6 atoms, 576 k-points): from 10 s (bands at 746 k-points) to 17 s (bands at 1,784 k-points) on 16 vCPUs, summing to 1.7 min.", "BoltzTraP2, band interpolation and Boltzmann transport, 3 runs (6 atoms, 4 bands): from 12 s (262 irreducible k-points) to 21 s (1,842 irreducible k-points) on 4 vCPUs (Intel Xeon), summing to 47 s.", "BoltzTraP2, band interpolation and Boltzmann transport (6 atoms, 4 bands, 5,351 irreducible k-points): 79 s on 32 vCPUs (AMD EPYC).", "Together these used 74 vCPU-minutes."]}}